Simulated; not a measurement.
{"material": "amorphous Si₂Ta₂O₉ on Si", "family": "amorphous insulators on silicon, germanium and other cubic channels", "design": {"channel": "Si", "host": "Ta", "guest": "Si", "share": 0.5, "nitrogen": 0}, "what": "one cell of amorphous Si₂Ta₂O₉", "formula": "Ta16O72Si16", "method": "Quenched from the melt with the learned potential PET-MAD, which also gave the vibrations, and relaxed with its cell in r²SCAN (our DFT code). The gap with vibrations is from one snapshot, so its difference from the gap at rest is noisy. A gap is at Γ. It passes over one filled level for every 20 anions, and up to as many empty ones that are spread over fewer than ten atoms. The optical permittivity is from r²SCAN in VASP.", "check_against_measurements": {"summary": "This method failed its check, against internal photoemission from one group on 12 channels and photoemission from seven groups on silicon. Between channels, a change in the insulator's conduction edge over the channel's valence edge was 0.68 eV off (root mean square), where 0.5 was allowed and predicting no change gives 0.70. A change of insulator was 0.69 eV off for electrons, against 0.64, and 0.87 for holes, against 0.92. Without silica, both were about twice as far off as predicting no change. Against internal photoemission, the conduction edges of insulators other than silica lay 0.5 eV too low on silicon, on average, and 0.5 eV too high on germanium. Barriers for holes were 0.7 eV too high on average, and Al₂O₃'s and HfO₂'s on silicon 0.9 to 2.3 eV too high. Nine of the alloy channels weren't compared, SiGe among them. The channel's gap, which the barrier for electrons subtracts, is unchecked, as are the density, the permittivity and the bonds.", "properties": {}}, "caveats": ["By our own rule, a cell is partly crystallised if its cations' strongest Bragg peak is over half a perfect crystal's. Glassy ones have 0.15 to 0.4 of it, and some lie between.", "The hybrid's gaps of these glasses can miss those of real films by about 2 eV either way. Silica's is 9.9 eV against a measured 8.9 (Afanas'ev and Stesmans, 2000)."], "quench_ps": 13.8, "partly_crystallised": false, "density_g_cm3": 4.215, "optical_permittivity_zz": 2.763, "gap_ev": {"r2scan": 4.291, "hse06": 5.408, "dielectric_dependent_pbe0": 7.269, "dielectric_dependent_pbe0_with_vibrations": 7.24}, "cations": {"Si": {"anions_around": 4.0, "median_bond_angstrom": 1.622}, "Ta": {"anions_around": 5.188, "median_bond_angstrom": 1.925}}, "largest_force_left_ev_angstrom": 0.05, "structure_from_learned_potential": {"lattice_angstrom": [[12.04, 0.0, 0.0], [0.0, 12.04, 0.0], [0.0, 0.0, 12.04]], "sites_fractional": [["Si", 0.3513, 0.0779, 0.3535], ["O", 0.907, 0.1221, 0.7153], ["O", 0.8243, 0.4119, 0.6436], ["Si", 0.8048, 0.291, 0.9966], ["O", 0.4008, 0.1969, 0.3182], ["O", 0.8734, 0.3687, 0.9029], ["O", 0.4007, 0.0508, 0.0519], ["O", 0.6473, 0.2662, 0.7525], ["O", 0.4851, 0.6591, 0.421], ["O", 0.0006, 0.7577, 0.9404], ["O", 0.2958, 0.022, 0.2429], ["O", 0.9716, 0.0743, 0.9242], ["O", 0.2371, 0.8039, 0.7664], ["O", 0.6045, 0.6834, 0.793], ["Ta", 0.8309, 0.0616, 0.8422], ["Si", 0.0188, 0.8477, 0.5025], ["O", 0.09, 0.2941, 0.9029], ["O", 0.1326, 0.8046, 0.5609], ["Si", 0.2972, 0.7649, 0.8791], ["Ta", 0.6226, 0.7068, 0.3556], ["O", 0.8666, 0.1958, 0.3147], ["Si", 0.5424, 0.8011, 0.1048], ["Ta", 0.1147, 0.127, 0.9531], ["O", 0.1055, 0.4651, 0.5001], ["O", 0.3507, 0.8758, 0.9409], ["O", 0.2104, 0.7076, 0.9654], ["O", 0.6438, 0.5517, 0.332], ["Ta", 0.1192, 0.725, 0.2729], ["O", 0.5201, 0.1145, 0.9016], ["O", 0.776, 0.7185, 0.3952], ["O", 0.0611, 0.5443, 0.9498], ["O", 0.601, 0.4131, 0.504], ["Ta", 0.2895, 0.9339, 0.1172], ["Si", 0.1532, 0.1764, 0.4406], ["O", 0.1834, 0.9999, 0.0176], ["O", 0.2681, 0.1994, 0.9541], ["O", 0.3955, 0.6786, 0.8526], ["O", 0.7435, 0.2372, 0.5187], ["Ta", 0.9942, 0.2406, 0.2227], ["Si", 0.814, 0.2742, 0.4091], ["O", 0.2639, 0.6521, 0.6146], ["Si", 0.6154, 0.9504, 0.7023], ["Ta", 0.6868, 0.3506, 0.6248], ["Ta", 0.4901, 0.9684, 0.9394], ["O", 0.4399, 0.2787, 0.1213], ["O", 0.2541, 0.0859, 0.4453], ["Si", 0.8295, 0.6869, 0.5131], ["O", 0.3984, 0.8262, 0.5281], ["O", 0.5349, 0.5188, 0.9185], ["Ta", 0.0151, 0.4169, 0.8679], ["Ta", 0.9474, 0.7939, 0.8003], ["Si", 0.7052, 0.7153, 0.7132], ["Ta", 0.9681, 0.4477, 0.5621], ["O", 0.3047, 0.3893, 0.2521], ["O", 0.5196, 0.3773, 0.2997], ["O", 0.4525, 0.3178, 0.8801], ["O", 0.0791, 0.1548, 0.3308], ["O", 0.5936, 0.8451, 0.4308], ["O", 0.9097, 0.5799, 0.5057], ["O", 0.2107, 0.2963, 0.4292], ["O", 0.3054, 0.5315, 0.4275], ["O", 0.1371, 0.0975, 0.7846], ["O", 0.2539, 0.7426, 0.3601], ["O", 0.6909, 0.8434, 0.6768], ["O", 0.8424, 0.9075, 0.8614], ["O", 0.6207, 0.4659, 0.7253], ["O", 0.6838, 0.3515, 0.9827], ["Ta", 0.0427, 0.0641, 0.6657], ["O", 0.7784, 0.1664, 0.9472], ["O", 0.6142, 0.7583, 0.2085], ["O", 0.42, 0.8384, 0.145], ["O", 0.8237, 0.6986, 0.7766], ["O", 0.5947, 0.9123, 0.0405], ["O", 0.5433, 0.7112, 0.007], ["O", 0.0254, 0.804, 0.372], ["O", 0.0278, 0.4355, 0.7161], ["O", 0.0174, 0.9154, 0.7321], ["O", 0.0147, 0.9781, 0.5254], ["O", 0.0586, 0.676, 0.1297], ["O", 0.8763, 0.29, 0.1081], ["O", 0.449, 0.0008, 0.3995], ["O", 0.0725, 0.1792, 0.0993], ["Si", 0.4142, 0.3127, 0.2515], ["Ta", 0.5923, 0.3832, 0.8555], ["O", 0.5465, 0.9852, 0.5933], ["O", 0.5248, 0.913, 0.7976], ["O", 0.9243, 0.3378, 0.462], ["O", 0.7249, 0.6547, 0.5939], ["Si", 0.494, 0.9131, 0.4906], ["O", 0.1232, 0.5763, 0.308], ["Si", 0.622, 0.4253, 0.3706], ["Si", 0.172, 0.7347, 0.6689], ["Ta", 0.3388, 0.6815, 0.4741], ["Si", 0.5205, 0.647, 0.8911], ["O", 0.908, 0.7882, 0.5577], ["O", 0.0929, 0.1729, 0.5619], ["O", 0.1907, 0.8322, 0.176], ["O", 0.7359, 0.3605, 0.3415], ["Si", 0.0848, 0.6699, 0.9997], ["O", 0.0576, 0.6927, 0.7293], ["O", 0.6957, 0.0421, 0.7569], ["Ta", 0.1957, 0.4383, 0.3614], ["Ta", 0.4128, 0.2075, 0.9866], ["O", 0.0652, 0.3682, 0.2623]]}, "structure_after_r2scan": {"lattice_angstrom": [[12.239, -0.117, -0.099], [-0.117, 12.291, -0.121], [-0.099, -0.121, 11.78]], "sites_fractional": [["Si", 0.3477, 0.0821, 0.3598], ["O", 0.9055, 0.1107, 0.7095], ["O", 0.8265, 0.4183, 0.6424], ["Si", 0.8115, 0.2948, 0.99], ["O", 0.3997, 0.198, 0.3254], ["O", 0.8816, 0.3662, 0.895], ["O", 0.3983, 0.0491, 0.054], ["O", 0.6508, 0.2707, 0.754], ["O", 0.4878, 0.6553, 0.4433], ["O", 0.01, 0.7576, 0.9367], ["O", 0.2927, 0.0241, 0.2461], ["O", 0.9751, 0.0792, 0.9233], ["O", 0.2366, 0.8033, 0.7666], ["O", 0.6073, 0.6803, 0.7963], ["Ta", 0.8352, 0.0596, 0.8427], ["Si", 0.0207, 0.8428, 0.4988], ["O", 0.0965, 0.2928, 0.9019], ["O", 0.1334, 0.8036, 0.5581], ["Si", 0.3008, 0.7628, 0.8775], ["Ta", 0.6173, 0.7051, 0.3672], ["O", 0.8634, 0.2016, 0.3081], ["Si", 0.5334, 0.7996, 0.1125], ["Ta", 0.1191, 0.1294, 0.9517], ["O", 0.0989, 0.4748, 0.4929], ["O", 0.3506, 0.8735, 0.9437], ["O", 0.2163, 0.7024, 0.9624], ["O", 0.6395, 0.5522, 0.3401], ["Ta", 0.1251, 0.7203, 0.2697], ["O", 0.5257, 0.1076, 0.9109], ["O", 0.7714, 0.7248, 0.3943], ["O", 0.0652, 0.5446, 0.9398], ["O", 0.6022, 0.4102, 0.5061], ["Ta", 0.2861, 0.9348, 0.1176], ["Si", 0.1513, 0.1839, 0.4438], ["O", 0.1832, 0.0035, 0.0177], ["O", 0.2741, 0.1922, 0.9442], ["O", 0.3973, 0.6802, 0.8454], ["O", 0.7461, 0.2431, 0.5143], ["Ta", 0.9947, 0.2442, 0.2209], ["Si", 0.81, 0.2808, 0.401], ["O", 0.2588, 0.6521, 0.6148], ["Si", 0.6141, 0.9457, 0.7092], ["Ta", 0.6916, 0.352, 0.6255], ["Ta", 0.4912, 0.9652, 0.9496], ["O", 0.4371, 0.273, 0.1238], ["O", 0.2507, 0.0972, 0.4495], ["Si", 0.8281, 0.6893, 0.5115], ["O", 0.392, 0.8277, 0.5302], ["O", 0.5305, 0.5195, 0.9172], ["Ta", 0.0229, 0.4118, 0.8634], ["Ta", 0.95, 0.7962, 0.7976], ["Si", 0.7044, 0.7167, 0.7153], ["Ta", 0.9651, 0.4555, 0.5575], ["O", 0.3012, 0.3804, 0.2543], ["O", 0.5139, 0.3794, 0.3011], ["O", 0.4621, 0.3108, 0.882], ["O", 0.0761, 0.1614, 0.3316], ["O", 0.5818, 0.8462, 0.4295], ["O", 0.9035, 0.5839, 0.5028], ["O", 0.2047, 0.3042, 0.4396], ["O", 0.3057, 0.5316, 0.4281], ["O", 0.1353, 0.0949, 0.7818], ["O", 0.2609, 0.7363, 0.3565], ["O", 0.6862, 0.841, 0.6801], ["O", 0.8504, 0.9087, 0.8626], ["O", 0.6271, 0.4661, 0.7279], ["O", 0.6945, 0.3577, 0.9815], ["Ta", 0.0408, 0.0597, 0.6603], ["O", 0.7842, 0.1711, 0.9426], ["O", 0.5986, 0.7483, 0.2168], ["O", 0.4149, 0.842, 0.15], ["O", 0.8237, 0.7041, 0.776], ["O", 0.5917, 0.9086, 0.0545], ["O", 0.5346, 0.7121, 0.0096], ["O", 0.0269, 0.7931, 0.3677], ["O", 0.0313, 0.4282, 0.7088], ["O", 0.0209, 0.913, 0.7281], ["O", 0.0187, 0.9721, 0.5161], ["O", 0.0644, 0.672, 0.1239], ["O", 0.8831, 0.2963, 0.1044], ["O", 0.4399, 0.0046, 0.4092], ["O", 0.0762, 0.1835, 0.0989], ["Si", 0.4103, 0.3096, 0.2552], ["Ta", 0.5953, 0.3867, 0.8587], ["O", 0.5435, 0.9805, 0.6002], ["O", 0.5275, 0.9081, 0.8062], ["O", 0.9189, 0.3492, 0.4522], ["O", 0.7225, 0.659, 0.5906], ["Si", 0.4866, 0.9133, 0.4934], ["O", 0.1334, 0.5734, 0.2985], ["Si", 0.6192, 0.4261, 0.3707], ["Si", 0.1691, 0.7344, 0.6674], ["Ta", 0.3399, 0.6801, 0.4783], ["Si", 0.5182, 0.6459, 0.8903], ["O", 0.9103, 0.7882, 0.5574], ["O", 0.0859, 0.1722, 0.5623], ["O", 0.19, 0.8324, 0.175], ["O", 0.7282, 0.3614, 0.3343], ["Si", 0.0907, 0.6677, 0.9916], ["O", 0.0553, 0.693, 0.7237], ["O", 0.6965, 0.0373, 0.7623], ["Ta", 0.1953, 0.4395, 0.3613], ["Ta", 0.4161, 0.2017, 0.9846], ["O", 0.0662, 0.3698, 0.2618]]}, "run_times": ["r²SCAN and HSE06 on the channel's crystal in our DFT code (8 atoms): 26 s on 16 vCPUs (Intel Xeon).", "melt, quench and vibrations of the glass with PET-MAD, 6 runs (104 atoms): 1,718 to 2,191 s each on 4 vCPUs (AMD EPYC).", "r²SCAN relaxation of the glass in our DFT code, 6 runs (104 atoms): 182 to 539 s each on 16 vCPUs (AMD EPYC, Intel Xeon).", "levels of the glass in our DFT code, once with HSE06 and twice with dielectric-dependent PBE0, 6 runs (104 atoms): 229 to 577 s each on 16 vCPUs (AMD EPYC, Intel Xeon).", "melt and quench of the insulator on the channel with PET-MAD, 10 runs (221 atoms): 618 to 1,160 s each on 16 vCPUs (AMD EPYC, Intel Xeon).", "r²SCAN relaxation of the stack in our DFT code, 10 runs (221 atoms): 90 to 298 s each on 16 vCPUs (AMD EPYC, Intel Xeon)."]}